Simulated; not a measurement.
{"formula": "TlIn2PuCl6", "space_group": "P2_1/c", "property": "Bader charges", "method": {"name": "r²SCAN+U (U = 1 eV on Pu), with Bader's analysis of the density", "program": "our DFT code", "known_error": "In our tests on over 100 crystals, our DFT code's and VASP's mean charges of an element differed by 0.01 e in the median, and by about 0.3 e at most, in perchlorates, where our DFT code's match a calculation with all the electrons."}, "notes": ["A Bader charge is not an oxidation state: in a salt it's usually smaller, and in an alloy it also counts how the atoms share the space.", "Our own script averages the atoms' charges, and gives any maximum of the density on a bond between two like atoms of a non-metal or metalloid to those atoms.", "The values leave out spin–orbit coupling.", "The remaining notes are on the crystal's structure and ground state.", "With spin–orbit coupling a gap in r²SCAN+U is usually too narrow, so it needn't be nearer the real one than the gap without.", "r²SCAN+U can choose the wrong magnetic order, or give one to a crystal that really has none."], "caution": "The crystal's structure or ground state is in some doubt; see the notes after the results.", "structure": {"cell": {"a": 7.306, "b": 8.47, "c": 12.264, "beta": 120.65}, "sites": [["Tl", "2a", 0, 0, 0], ["In", "4e", 0.1997, 0.0735, 0.7321], ["Pu", "2d", 0.5, 0, 0.5], ["Cl", "4e", 0.1439, 0.1533, 0.4653], ["Cl", "4e", 0.2518, 0.7347, 0.4122], ["Cl", "4e", 0.4203, 0.0769, 0.2637]], "relaxed_in": "r²SCAN+U (U = 1 eV on Pu)", "starting_structure": "a calculated one from the Alexandria database"}, "values": {"mean_charges_e": {"Tl": 0.78, "In": 0.81, "Pu": 2.06, "Cl": -0.74}, "mean_basin_volumes_Å3": {"Tl": 33.4, "In": 32.0, "Pu": 20.5, "Cl": 33.9}}, "ground_state": {"method": "r²SCAN+U", "program": "our DFT code", "energy_above_hull_meV_per_atom": 38, "magnetic_order": "ferromagnetic", "kind_of_order_is_decided_in_this_method": false}, "notes_on_the_results": {"notes": ["The remaining notes are on the crystal's structure and ground state.", "The ground state's moments on plutonium are the spins alone, without the orbital moments that spin–orbit coupling brings. The real moments on plutonium, and their order, may be quite different, or they may vanish.", "The magnetic order is undecided, since the lowest states are too close to rank with confidence. The spins lie 7.3 Å or more apart and hardly couple, so they would be paramagnetic at all but the lowest temperatures.", "The gap depends on the order: in r²SCAN+U and on the same k-points, another state, with opposed spins and no net moment, has a gap that is 0.05 eV wider."]}, "run_times": {"this_property": ["Our DFT code, r²SCAN+U single point with Bader charges (20 atoms, 72 k-points, spin-polarised): 2.1 min on 16 vCPUs (Intel Xeon)."]}}